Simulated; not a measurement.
{"formula": "Sr2PtTiO6", "space_group": "I4/m", "property": "refractive index and optical absorption", "method": {"name": "r²SCAN by independent particles, moved to HSE06's gap, without excitons, local fields, phonons or spin–orbit coupling", "program": "dft", "known_error": "In our tests on 54 crystals with direct gaps over 1.2 eV, it missed the refractive index measured below the gap by 3% on average, while Abbe numbers were about a quarter too high, and absorption near the edge was often only half the measured."}, "notes": ["If p, d or f levels of Pt form a band edge, spin–orbit coupling mixes them, which can brighten a weak or forbidden transition, though not one that parity forbids, and can shrink the spread between polarisations.", "If this gap lies between the filled and the empty d levels of Pt, excitations within that shell can absorb light far below it.", "The onsets share the error of HSE06's gap. We have no test on such crystals, and in our tests on nine compounds of Pd, Pt or Ir without moments, none an oxide, fluoride or chloride, HSE06 missed the measured gap by 0.3 eV on average, either way.", "Coordinates of k are in the reciprocal axes of the conventional cell.", "The remaining notes are on the crystal's structure and ground state.", "In our tests on compounds of Rh, Ir, Pd, Pt or Au with oxygen or a halogen, the gap in r²SCAN was typically 30 to 50% narrower than HSE06's, which may itself be too wide.", "With spin–orbit coupling a gap in r²SCAN is usually too narrow, so it needn't be nearer the real one than the gap without."], "caution": "Some of these results are doubtful; see the notes after them.", "values": {"refractive_index_at_long_wavelengths": 2.35, "electronic_permittivity": 5.53, "refractive_index_at_589_nm": 2.47, "refractive_index_at_589_nm_by_polarisation": {"across c": 2.48, "along c": 2.46}, "birefringence_at_long_wavelengths": 0.011, "birefringence_at_589_nm": 0.021, "abbe_number": null, "onset_of_direct_absorption_at_1_per_μm_eV": 2.92, "onset_above_band_gap_eV": 0.33, "onset_of_direct_absorption_at_10_per_μm_eV": 3.86, "direct_absorption_at_589_nm_per_μm": 0, "efficiency_of_an_ideal_solar_cell_0.5_μm_thick_by_direct_absorption_percent": 5.2}, "structure": {"cell": {"a": 5.528, "c": 7.913}, "sites": [["Sr", "4d", 0, 0.5, 0.25], ["Pt", "2a", 0, 0, 0], ["Ti", "2b", 0, 0, 0.5], ["O", "4e", 0, 0, 0.2531], ["O", "8h", 0.2193, 0.2879, 0]], "relaxed_in": "r²SCAN", "starting_structure": "a calculated one, made by putting other elements into a structure from the Materials Project or the Crystallography Open Database and relaxing it with the learned potential PET-OMat"}, "ground_state": {"method": "r²SCAN", "program": "dft", "energy_above_hull_meV_per_atom": 0, "magnetic_order": "none"}, "notes_on_the_results": {"notes": ["Every transition is moved up by 1.23 eV, which makes the least direct gap 2.60 eV, as in HSE06. That is also its band gap, to within 0.02 eV.", "The transition across r²SCAN's least direct gap, at the zone-boundary point k = (0, 0, 1), is forbidden or nearly so: its Kane energy 2|p|²/m is under 0.01 eV. The first transition at that point whose mean Kane energy is 1 eV or more lies 1.80 eV higher.", "Direct absorption that is under 1 per μm, but can still matter in a thick piece, begins at the least direct gap of 2.60 eV.", "Some polarisation reaches 1 per μm at 2.90 eV, and at 3.01 eV all of them do, a spread of 0.11 eV. By axis, it is first reached at 2.90 eV across c and 3.01 eV along c.", "Up to 10 eV, the mean ε₂, smoothed, has peaks of 8.1 at 4.6 eV, 7.2 at 6.2 eV and 6.6 at 6.9 eV.", "The mean index rises by 0.1063 from 656 to 486 nm, for an Abbe number of 13.8, which doesn't count, since the crystal absorbs at or near those wavelengths.", "Sunlight (AM1.5G) offers 5.2 mA/cm² above the band gap of 2.58 eV, of which a film 500 nm thick on a mirror, with no reflection at its front, absorbs 2.5. With only the radiative loss of a perfect absorber with that gap, a film's efficiency would be 5.2%.", "Spin–orbit coupling, which is left out, narrows the least direct gap by 0.08 eV, and may move the onsets by as much."]}, "run_times": {"this_property": ["HSE06 single point with band energies (10 atoms, 5×5×5 k-mesh, bands at 7 k-points): 23 s on 16 vCPUs (AMD EPYC).", "r²SCAN single point with independent-particle optics, 2 runs (10 atoms, 5×5×5 k-mesh): 7 s (1 k-point for the optics, 34 empty bands) and 84 s (48 empty bands) on 4 vCPUs (AMD EPYC).", "Together these used 12 vCPU-minutes."]}}